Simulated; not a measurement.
{"formula": "RhSeF", "space_group": "C2/m", "property": "dielectric response", "method": {"name": "r²SCAN perturbation theory for the field, and r²SCAN+rVV10 finite displacements for the vibrations, at 0 K", "program": "dft", "known_error": "In our tests against measurements, in r²SCAN, electronic permittivities over 5, in transition metals' compounds, were typically 16% too high (12 crystals), and static ones under 20 in those compounds were 13% off (10, mostly measured at room temperature)."}, "notes": ["In our tests on crystals that have gaps under 1.5 eV and no Pb or Bi, the electronic permittivity was up to 40% off.", "The indices and the reflectance, at normal incidence, hold well below the gap and above the vibrations, and the polarisability is by Clausius and Mossotti's relation. A single permittivity is a mean over directions, and the single index and the reflectance follow from the mean electronic permittivity. The principal indices are listed lowest first, and the birefringence is their spread.", "Tensors have x along a and y in the plane of a and b, and a Born tensor is that of the atom at its site's listed position, with a row for each direction of the field.", "The listed frequencies are harmonic, at Γ and transverse, with each degenerate set given once. Stability away from Γ wasn't calculated."], "caution": "Some of these results are doubtful; see the notes after them.", "structure": {"cell": {"a": 11.767, "b": 3.403, "c": 6.071, "beta": 124.5}, "sites": [["Rh", "4i", 0.2513, 0, 0.2438], ["Se", "4i", 0.1229, 0, 0.4379], ["F", "4i", 0.3564, 0, 0.0433]], "relaxed_in": "r²SCAN+rVV10", "starting_structure": "a calculated one, made by putting other elements into a structure from the Materials Project or the Crystallography Open Database and relaxing it with the learned potential PET-OMat"}, "values": {"static_permittivity": 12.5, "electronic_permittivity": 8.2, "ionic_permittivity": 4.29, "refractive_index": 2.86, "principal_refractive_indices": [2.307, 2.878, 3.317], "birefringence": 1.01, "reflectance_below_the_gap": 0.233, "electronic_polarisability_Å3_per_formula_unit": 8.44, "static_permittivity_tensor": [[9.95, 0, -3.28], [0, 18.0, 0], [-3.28, 0, 9.49]], "electronic_permittivity_tensor": [[7.66, 0, -1.21], [0, 11.0, 0], [-1.21, 0, 5.95]], "born_charges_e": [{"site": "Rh", "mean": 1.34, "tensor": [[1.22, 0, -1.1], [0, 0.95, 0], [-0.91, 0, 1.84]]}, {"site": "Se", "mean": 0.76, "tensor": [[0.37, 0, 0.1], [0, 1.52, 0], [0.15, 0, 0.38]]}, {"site": "F", "mean": -2.09, "tensor": [[-1.6, 0, 1.0], [0, -2.47, 0], [0.77, 0, -2.22]]}], "infrared_active_frequencies_cm-1": [218, 221, 277, 280, 323, 330], "permittivity_that_each_adds": [2.16, 0.15, 0.71, 0.19, 0.09, 1.0], "other_optical_frequencies_cm-1": [103, 139, 208, 236, 240, 272, 274, 310, 329], "highest_polar_longitudinal_frequency_cm-1": 407}, "ground_state": {"method": "r²SCAN+rVV10", "program": "dft", "energy_above_hull_meV_per_atom": 27, "magnetic_order": "none"}, "notes_on_the_results": {"notes": ["Light that passes straight through the layers has indices of 2.714 and 3.317, which differ by 0.603. The least direct gap is only 1.00 eV in r²SCAN+rVV10, whose gaps are usually too narrow, so the electronic permittivity and the figures that grow with it may be too large. In our tests r²SCAN's ε∞ was 7% above measurement in GaAs, but 29% in Cu₂O, whose band edge has d states.", "For a field straight across the layers the static permittivity is 6.74. Of the 4.29 that the ions add to the mean permittivity, 2.16 comes from the vibration at 218 cm⁻¹ (kinetic energy 71% F and 28% Se), 1.00 from that at 330 cm⁻¹ (45% F, 39% Rh and 16% Se) and 0.71 from that at 277 cm⁻¹ (53% F and 41% Se). The polar vibrations' mean frequency, weighted by what each adds and taken over inverse squares, is 247 cm⁻¹.", "The lowest optical vibration's kinetic energy is 56% Rh and 38% Se, and the highest one's 45% F, 39% Rh and 16% Se.", "The structure's symmetry forbids piezoelectricity.", "The remaining notes are on the crystal's structure and ground state.", "The crystal lies 27 meV per atom above another structure of this formula, one from OQMD in space group P3m1.", "In our tests on compounds of Rh, Ir, Pd, Pt or Au with oxygen or a halogen, so narrow a gap in r²SCAN+rVV10 was typically 45 to 65% narrower than HSE06's, which may itself be too wide."]}, "run_times": {"this_property": ["r²SCAN+rVV10 finite-difference Γ-point phonons with their ground state (6 atoms, 225 k-points): 29 s on 16 vCPUs (AMD EPYC).", "r²SCAN DFPT permittivity and Born charges with their ground state (6 atoms, 225 k-points, further k-points of its own for the field's response): 17 s on 16 vCPUs (AMD EPYC).", "Together these used 12 vCPU-minutes."]}}